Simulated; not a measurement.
{"formula": "GaAl3O6", "space_group": "P-1", "property": "point defect", "of": {"defect": "Si on Al's site", "site": ["Al", "2i", 0.2035, 0.7043, 0.1822]}, "method": {"name": "DD-RSH-CAM supercell at one k-point, with the atoms relaxed from where r²SCAN left them after a search in PBEsol, and corrected for its size, with r²SCAN's changes of energy in a larger supercell of 240 atoms", "program": "VASP 6.6.1, with our DFT code for the band gap and the permittivities, and pydefect 0.10.1 for the correction", "known_error": "Seventeen donors' levels were 0.19 eV from measured ones on average, but the six deeper than 0.1 eV were 0.4 off and the worst 1.7; those tests had no larger supercell and no relaxation in the hybrid."}, "notes": ["Only the nearest neighbours are listed, so longer bonds may be left out. An element's sites are numbered in the order in which the structure lists them.", "In our tests on nine oxides of Zn, Cd or main-group metals, DD-RSH-CAM's gap was always wider than the measured one, by 0.7 eV on average. So this gap may be too wide, and levels may lie nearer one edge or both than is given.", "The remaining notes are on the crystal's structure and ground state.", "The gap in r²SCAN is typically 20 to 30% too narrow, by our tests."], "caution": "Some of these results are doubtful; see the notes after them.", "values": {"host_band_gap_eV": 7.81, "stable_charges": null, "transition_levels": [{"charges": "+1/-1", "above_valence_band_eV": null, "below_conduction_band_eV": null}]}, "structure": {"cell": {"a": 5.67, "b": 5.864, "c": 6.13, "alpha": 76.17, "beta": 76.28, "gamma": 89.99}, "sites": [["Ga", "2i", 0.2041, 0.2051, 0.181], ["Al", "2i", 0.2035, 0.7043, 0.1822], ["Al", "2i", 0.3173, 0.0799, 0.6822], ["Al", "2i", 0.3179, 0.579, 0.6813], ["O", "2i", 0.1093, 0.3299, 0.6803], ["O", "2i", 0.1165, 0.8329, 0.6678], ["O", "2i", 0.2577, 0.5078, 0.003], ["O", "2i", 0.2586, 0.9907, 0.0034], ["O", "2i", 0.433, 0.6613, 0.3453], ["O", "2i", 0.4389, 0.1643, 0.3518]], "relaxed_in": "r²SCAN", "starting_structure": "an ordered model of a disordered alloy, made by putting other elements into a structure from the Materials Project or the Crystallography Open Database and relaxing it with the learned potential PET-OMat"}, "ground_state": {"method": "r²SCAN", "program": "our DFT code", "energy_above_hull_meV_per_atom": 12, "magnetic_order": "none"}, "notes_on_the_results": {"notes": ["Charges from +1 to −1 were calculated, in a supercell of 120 atoms whose images lie 10.2 Å apart. There, at one mean-value k-point, away from Γ, VASP relaxed 51 defect structures with PBEsol, and then, with r²SCAN, the best at each charge that the defect held. A relaxation stops, often at its first step in the second functional, once it is predicted to gain under 4 meV more in the first or 8 meV in the second, and that gain is counted. One that runs out of steps may have up to 50 meV left. The size correction (after Kumagai and Oba) uses a static permittivity of 8.2 to 9.6 by axis. Each of three sites of Al had its own search through the charges. The numbers here are for the site Al1, on which the defect costs least in PBEsol at a charge of +1.", "VASP then relaxed the perfect cell and two of the defect's structures in DD-RSH-CAM, on the same lattice. The perfect cell's atoms moved by up to 0.04 Å, which gained 0.17 eV, and the defect's structures were given the same moves beforehand. The valence-band top is the perfect cell's highest level, moved by r²SCAN's step from its k-point to the true top. The gap of 7.81 eV is DD-RSH-CAM's by our DFT code on r²SCAN's structure, plus the 0.06 eV by which relaxing widened it at the cell's k-point. DD-RSH-CAM's share of exact exchange falls from 100% at short range to 32% at long range, which is the inverse of the crystal's electronic permittivity, and is half way between at 0.3 Å.", "With r²SCAN, VASP also relaxed the states that are stable or nearly so in a larger supercell, of 240 atoms whose images lie 14.1 Å apart, and corrected them likewise. That changed their energies by −0.01 eV at +1 and +0.01 eV at −1. DD-RSH-CAM wasn't run in that cell, and its energies at those charges are given the same changes.", "As the Fermi level rises through the gap, the defect's charge seems to go from +1 to −1. (+1/−1) isn't settled: at a charge of 0, the search for a trapped electron found only one that has at most a quarter of its orbital on any one atom, and whose depth this method can't give. Such a carrier can still be a small polaron that one atom shares with its neighbours. By r²SCAN or r²SCAN+rVV10, with the self-interaction taken out, most that we examined had over two thirds of their orbital on seven atoms. Whatever that state's energy, the charges +1 and −1 cross 7.25 eV above the valence-band top and 0.55 eV below the conduction-band bottom, so the donor level is at least that deep. The charge of −1 may not be stable at all, since the state at a charge of 0 may lie lower.", "Counting from the valence-band top, the study from r²SCAN's energies, in HSE06's gap of 5.8 eV, has (+1/−1) unsettled at 5.67 eV.", "At a charge of +1, it has 4 O at 1.63 to 1.66 Å, where Al had 4 O at 1.75 to 1.81 Å. At a charge of −1, it has 4 O at 1.66 to 1.83 Å, where Al had 4 O at 1.75 to 1.81 Å, and lies 0.3 Å off the site.", "The defect's own relaxation in DD-RSH-CAM gained 0.03 eV at +1 and 0.03 eV at −1.", "The levels on the other sites are only for information, and are from r²SCAN's energies in the first supercell, counted from HSE06's valence-band top. On Al3 it costs 0.83 eV more in mid-gap, and has (+1/0) at 5.11 eV. On Al2 it costs 0.84 eV more in mid-gap, and has (+1/0) at 5.33 eV."]}, "run_times": {"this_property": ["Our DFT code, r²SCAN DFPT permittivity and Born charges with their ground state (20 atoms, 48 k-points, further k-points of its own for the field's response): 11 s on 16 vCPUs (AMD EPYC).", "Our DFT code, RPA@r²SCAN dielectric matrix at one q-point with its ground state (20 atoms, 4 k-points, 801 empty bands, 150 eV screening cutoff): 9 s on 16 vCPUs (AMD EPYC).", "Our DFT code, DD-RSH-CAM single point (20 atoms, 36 k-points): 37 s on 16 vCPUs (AMD EPYC).", "Our DFT code, DD-RSH-CAM's screened stand-in single point with band energies (20 atoms, 36 k-points, bands at 6 k-points): 1.8 min on 16 vCPUs (Intel Xeon).", "Our DFT code, r²SCAN single point (20 atoms, 48 k-points): 9 s on 4 vCPUs (Intel Xeon 6975P-C).", "Our DFT code, HSE06 single point with band energies (20 atoms, 36 k-points, bands at 6 k-points): 82 s on 16 vCPUs (AMD EPYC).", "Our DFT code, r²SCAN single point with band energies (20 atoms, 100 k-points, bands at 4 k-points): 10 s on 4 vCPUs (AMD EPYC 9R45).", "Our DFT code, r²SCAN DFPT Γ-point phonons, permittivity and Born charges with their ground state (20 atoms, 48 k-points, further k-points of its own for the field's response): 4 s on one H100 GPU.", "pydefect, finite-size charge corrections, 73 runs: 2 to 5 s each on 4 vCPUs, summing to 3.5 min.", "Its runs, timed or not, include those on the perfect crystal, and the semilocal search for the defect's structures."]}}